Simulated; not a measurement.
{"formula": "BaCuSn2Se4", "space_group": "Cmcm", "property": "orbital make-up of the electronic states", "method": {"name": "r²SCAN+rVV10, with Löwdin's projections of the states", "program": "our DFT code", "known_error": "In our tests on 61 crystals, our DFT code and VASP agreed within 0.05 eV on a centre and 1 point on a share nine times in ten, but another choice of orbitals often changes a share by 10 to 60% of itself, and typically moves a centre by 0.1 eV, or by 0.3 for an early metal's d and 0.7 for a metal's p."}, "notes": ["Our DFT code projects the states on free atoms' orbitals, made orthogonal by Löwdin's method, and our own script averages over energy, so counts and shares are approximate.", "A shell's centre is the mean energy of the middle 80% of its filled states, over all its element's atoms, and its marks are the means around their 10% and 90% points. Its count includes its share of the bonds, so a formally empty shell has one too.", "Energies are from the Fermi level, and states are counted down to −12 eV, or −17 for Ba 5p, Sn 5s, Sn 5p and Se 4p. A shell may have gaps between its marks, so its centre is a mean and needn't be a level. Weight in a distant band can pull a mark far out, and the centre too.", "Densities of states are of both spins, and are converged to about 5%, except beside narrow peaks and in dips. Those at the Fermi level are averaged over about 0.1 eV, so beside a steep edge they take in its tail.", "The rest of the states lies in shells that aren't named, such as most elements' outer s, or in no orbital, as between the atoms. Most metals' empty p shells aren't projected on, so their neighbours' counts and shares take in part of that weight.", "The empty d shell of Ba is projected on for the shares, and not for the counts.", "The d shell of Ba is wide enough to take in part of the neighbours' states, so its weight at the Fermi level can be too high.", "These states are calculated without spin–orbit coupling, which would split Ba 5p, Se 4p and Sn 5p."], "structure": {"cell": {"a": 4.233, "b": 13.649, "c": 14.489}, "sites": [["Ba", "4c", 0, 0.1071, 0.25], ["Cu", "4c", 0, 0.8396, 0.25], ["Sn", "8f", 0, 0.3672, 0.056], ["Se", "4a", 0, 0, 0], ["Se", "4c", 0, 0.4247, 0.25], ["Se", "8f", 0, 0.2711, 0.6168]], "relaxed_in": "r²SCAN+rVV10", "starting_structure": "a calculated one from the Alexandria database"}, "values": {"filled_shells": {"Ba 5p": {"electrons_per_atom": 6.0, "centre_eV": -13.35, "lower_mark_eV": -14.2, "upper_mark_eV": -12.7}, "Cu 3d": {"electrons_per_atom": 9.8, "centre_eV": -2.11, "lower_mark_eV": -3.7, "upper_mark_eV": -0.9}, "Sn 5s": {"electrons_per_atom": 1.8, "centre_eV": -6.03, "lower_mark_eV": -9.6, "upper_mark_eV": -0.7}, "Sn 5p": {"electrons_per_atom": 1.8, "centre_eV": null, "lower_mark_eV": null, "upper_mark_eV": -1.5}, "Se 4p": {"electrons_per_atom": 4.8, "centre_eV": -2.97, "lower_mark_eV": -5.8, "upper_mark_eV": -0.9}}, "states_at_the_fermi_level_per_eV_per_atom": 0.3, "mean_states_per_eV_per_atom_in_ranges_from_the_fermi_level": {"−1.5 to 0 eV": 0.64, "−0.3 to 0 eV": 0.39, "0 to 0.3 eV": 0.23, "0 to 1.5 eV": 0.087}, "shares_at_the_fermi_level_percent": {"Se 4p": 49, "Sn 5s": 25, "Cu 3d": 8, "Sn 5p": 7, "Ba 5d": 6, "the rest": 6}, "states_at_the_fermi_level_per_eV_per_atom_of_its_element": {"Ba 5d": 0.15, "Cu 3d": 0.18, "Sn 5s": 0.3, "Sn 5p": 0.081, "Se 4p": 0.29}}, "ground_state": {"method": "r²SCAN+rVV10", "program": "our DFT code", "energy_above_hull_meV_per_atom": 49, "magnetic_order": "none"}, "notes_on_the_results": {"notes": ["Part of Sn 5p lies far down, among the s bands, which pull its lower mark down to −13.2 eV, and can pull its centre too, which comes out at −4.85 eV, so neither is given as a value.", "Within 1.5 eV of the Fermi level the density of states, per eV and atom and averaged over about 0.1 eV, is highest (1.02) at −1.35 eV. Unaveraged, it is under 0.002, as in a gap or a very light band, from about +0.93 to +1.33 eV."]}, "run_times": {"this_property": ["Our DFT code, r²SCAN+rVV10 single point with density of states, 2 runs (16 atoms, 243 k-points, 1,280-point k-mesh for the density of states): 2.1 to 2.8 min each on 16 vCPUs (Intel Xeon).", "Of these, the runs added for the analysis of the shells (methods run: r²SCAN+rVV10) used 45 vCPU-minutes.", "Of these, the runs added for the analysis of the Fermi level (methods run: r²SCAN+rVV10) used 33 vCPU-minutes.", "A calculation may also rest on runs that weren't added for it."]}}